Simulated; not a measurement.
{"formula": "Sr2NbMoO6", "space_group": "P2_1/c", "property": "electric field gradients and quadrupole couplings", "method": {"name": "r²SCAN+U (U = 2.7 eV on Mo)", "program": "dft", "known_error": "In our tests on 74 crystals, none a known magnet or with a U, 83 quadrupole couplings lay typically 10% from the measured ones, but small ones can be far off, and in four salts with nearly degenerate d orbitals Fe's Mössbauer splittings were mostly 1.6 to 3 times too large."}, "notes": ["The gradients are for atoms at rest. Vzz is the tensor's principal value of largest size. A coupling is the size of eQVzz/h, for the isotope's tabulated quadrupole moment Q (Stone, IAEA, INDC(NDS)-0833, 2021). A site's number counts its element's sites in the structure's order.", "The gradients are those of the magnetic state, whose order, uneven filling of the orbitals or slight distortion can give a site a gradient or an asymmetry that the structure's symmetry forbids. Where it makes a site's atoms differ, the largest is given. An NQR line leaves out the hyperfine field of that order, which would split it.", "The remaining notes are on the crystal's structure and ground state.", "The gap in r²SCAN+U may be too narrow, but a U on Mo or W can also open a gap in a crystal that is really a metal.", "r²SCAN+U can choose the wrong magnetic order, or give one to a crystal that really has none."], "caution": "Some of these results are doubtful; see the notes after them.", "values": {"sites": {"Sr": {"Vzz_1e21_V_per_m2": -3.75, "asymmetry": 0.92, "isotope": "87Sr", "quadrupole_coupling_size_MHz": 27.6, "highest_NQR_line_MHz": 4.27}, "Nb": {"Vzz_1e21_V_per_m2": 0.56, "asymmetry": 0.79, "Vzz_axis": "at 41° to its shortest bond (to O)", "isotope": "93Nb", "quadrupole_coupling_size_MHz": 4.31, "highest_NQR_line_MHz": 0.68}, "Mo": {"Vzz_1e21_V_per_m2": 0.52, "asymmetry": 0.08, "isotope": "95Mo", "quadrupole_coupling_size_MHz": 0.275, "highest_NQR_line_MHz": 0.082}, "O1": {"Vzz_1e21_V_per_m2": 2.71, "asymmetry": 0.46, "isotope": "17O", "quadrupole_coupling_size_MHz": 1.68, "highest_NQR_line_MHz": 0.484}, "O2": {"Vzz_1e21_V_per_m2": 2.62, "asymmetry": 0.47, "isotope": "17O", "quadrupole_coupling_size_MHz": 1.62, "highest_NQR_line_MHz": 0.468}, "O3": {"Vzz_1e21_V_per_m2": 2.6, "asymmetry": 0.34, "isotope": "17O", "quadrupole_coupling_size_MHz": 1.61, "highest_NQR_line_MHz": 0.472}}}, "structure": {"cell": {"a": 5.701, "b": 5.706, "c": 9.868, "beta": 125.21}, "sites": [["Sr", "4e", 0.2468, 0.0238, 0.7503], ["Nb", "2a", 0, 0, 0], ["Mo", "2d", 0.5, 0, 0.5], ["O", "4e", 0.1796, 0.2255, 0.469], ["O", "4e", 0.244, 0.7117, 0.4704], ["O", "4e", 0.3009, 0.0109, 0.2428]], "relaxed_in": "r²SCAN+U (U = 2.7 eV on Mo)", "starting_structure": "a calculated one from the Alexandria database"}, "ground_state": {"method": "r²SCAN+U", "program": "dft", "energy_above_hull_meV_per_atom": 0, "magnetic_order": "antiferromagnetic"}, "notes_on_the_results": {"notes": ["By Löwdin's projections, Nb's d orbitals hold 3.12 electrons, and dxy + dx²−y² − (dxz + dyz)/2 − dz² is +0.01, with z along the axis of Vzz. These counts move charge from anions to cations, so they compare only between sites with like neighbours, and to about 0.03 electron. A positive imbalance makes Vzz more positive, but uneven p orbitals, which aren't counted, often outweigh it.", "Where the asymmetry is near 1, Vzz's sign and axis say little.", "The remaining notes are on the crystal's structure and ground state.", "The lowest calculated mixture of competing phases rests on the fitted energy of Mo, with which that metal's compounds are usually off by 0.1 eV for each of its atoms, and seldom by over 0.3. Alloys and other metal-rich compounds of Mo are left out in r²SCAN+U, and one of them might lower the mixture."]}, "run_times": {"this_property": ["r²SCAN+U single point with electric field gradients (20 atoms, 150 k-points, spin-polarised): 48 s on 16 vCPUs (AMD EPYC).", "r²SCAN+U single point (20 atoms, 150 k-points, spin-polarised): 53 s on 16 vCPUs (AMD EPYC).", "Together these used 27 vCPU-minutes."]}}